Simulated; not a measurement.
{"formula": "Tl3YNp2Te6", "space_group": "C2/m", "property": "relaxed structure and formation energy", "method": {"name": "r²SCAN+rVV10", "program": "dft", "known_error": "On compounds of Pa to Cm in our tests, with or without rVV10, it missed over 50 measured formation enthalpies by 0.07 to 0.08 eV per atom and 147 volumes by 2.2% on average."}, "notes": ["A learned potential took the relaxation's first steps, and DFT finished it. No distortion of lower symmetry was looked for, except any that an order of spins or orbitals brings, so the crystal may be unstable against one.", "The hull is built from a list of measured and predicted phases of these elements, in the same method. Most of those were relaxed by a learned potential and then loosely by DFT, which in a few left the potential's cell as it was.", "In our tests the cohesive energies of 22 transition metals missed by 0.4 eV per atom on average, and a compound carries its elements' errors in proportion.", "In our tests the cohesive energies of Th to Cm missed by up to 1 eV per atom.", "Without spin–orbit coupling, which lowers free atoms of Tl, Pb, Bi and Po, the cohesive energy is too high.", "A label such as Tl1 counts that element's sites, in the structure's order.", "The formation energy is relative to hcp Tl, hcp Y (ferromagnetic in r²SCAN+rVV10, unlike the real metal; the moments lower that metal by about 40 meV per Y atom), α-Np and trigonal Te.", "Our list of phases has no other structure of this formula, so none was compared.", "A partly filled 5f shell has several states in r²SCAN, and a calculation can end in one that is up to 0.1 eV per atom above the lowest, with another gap and another ranking of the magnetic orders.", "The moments on neptunium are the spins alone, without the orbital moment, which opposes the spin and is usually as large or larger. The real moments on neptunium, and their order, may be quite different, or they may vanish.", "Neptunium has no stable isotope, so this crystal is radioactive.", "With moments on an open 5f shell, the gap in r²SCAN+rVV10 was typically one to two thirds of HSE06's in our tests, both without spin–orbit coupling, which may narrow them.", "r²SCAN+rVV10 can choose the wrong magnetic order, or give one to a crystal that really has none."], "caution": "Some of these results are doubtful; see the notes after them.", "structure": {"cell": {"a": 7.787, "b": 13.427, "c": 8.482, "beta": 107.59}, "sites": [["Tl", "2a", 0, 0, 0], ["Tl", "4g", 0, 0.3317, 0], ["Y", "2d", 0, 0.5, 0.5], ["Np", "4h", 0, 0.1668, 0.5], ["Te", "4i", 0.2467, 0, 0.7205], ["Te", "8j", 0.2367, 0.3362, 0.7187]], "relaxed_in": "r²SCAN+rVV10", "before_relaxation": {"source": "a calculated one from the Alexandria database", "space_group": "C2/m", "cell": {"a": 7.763, "b": 13.442, "c": 8.586, "beta": 107.54}, "sites": [["Tl", "2a", 0, 0, 0], ["Tl", "4g", 0, 0.3328, 0], ["Y", "2d", 0, 0.5, 0.5], ["Np", "4h", 0, 0.1666, 0.5], ["Te", "4i", 0.2402, 0, 0.7148], ["Te", "8j", 0.2371, 0.3343, 0.7142]]}}, "values": {"formation_energy_eV_per_atom": -1.092, "energy_above_hull_meV_per_atom": 0, "cohesive_energy_eV_per_atom": 4.11, "band_gap_eV": 0.71, "gap_is_direct": false, "least_direct_gap_eV": 0.97, "density_g_per_cm3": 7.63, "volume_Å3_per_atom": 35.23, "magnetic_order": "ferromagnetic", "kind_of_order_is_decided_in_this_method": false, "net_moment_μB_per_formula_unit": 8.0, "dimensions_of_bonding": 3, "is_polar": false, "nearest_neighbours_Å": {"Y–Te": 3.1, "Np–Te": 3.15, "Tl–Te": 3.43}, "neighbours": {"Tl1": "6 Te (4 at 3.43 and 2 at 3.47 Å) [TlTe₆ octahedron, angles 80 to 100°]", "Tl2": "6 Te (4 at 3.43 and 2 at 3.47 Å) [TlTe₆ octahedron, angles 80 to 99°]", "Y": "6 Te at 3.10 Å [YTe₆ octahedron]", "Np": "6 Te (4 at 3.15 and 2 at 3.17 Å) [NpTe₆ octahedron]", "Te1": "1 Y at 3.10 Å, 2 Np at 3.17 Å and 3 Tl (2 at 3.43 and 1 at 3.47 Å)", "Te2": "1 Y at 3.10 Å, 2 Np at 3.15 Å and 3 Tl (2 at 3.43 and 1 at 3.47 Å)"}, "lowest_mixture_of_other_formulas": [{"formula": "TlNpTe2", "space_group": "R-3m", "share_of_atoms": 0.667, "formation_energy_eV_per_atom": -1.017, "structure_is_from": "OQMD"}, {"formula": "TlYTe2", "space_group": "R-3m", "share_of_atoms": 0.333, "formation_energy_eV_per_atom": -1.244, "structure_is_from": "the Materials Project"}], "energy_above_that_mixture_meV_per_atom": 0}, "notes_on_the_results": {"notes": ["Another state ties with parallel spins, which are shown by convention.", "Through its 6 Te, each Tl shares edges with 6 Tl, 2 Y and 4 Np, and corners with 2 Y and 4 Np. Through its 6 Te, Y shares edges with 6 Tl and 6 Np, and corners with 6 Tl. Through its 6 Te, Np shares edges with 6 Tl, 3 Y and 3 Np, and corners with 6 Tl.", "The magnetic order is undecided, since the lowest states are too close to rank with confidence.", "The magnetic order is in doubt, since the runs that ranked the orders may have filled the orbitals differently.", "An earlier run with moments ended about 34 meV per atom below the ground state that is given, in a state of the electrons that the final runs didn't find again. So the crystal's energy is probably too high by about that, and the differences between its magnetic orders are in doubt.", "The band gap is indirect, from the zone-boundary point k = (0, 0, 0.5) to the zone-boundary point k = (0.5, 0.5, −0.5). Both edges of the gap belong to the majority spin. The least direct gap within one spin lies at the zone-boundary point k = (0, 0, 0.5). The calculation leaves out spin–orbit coupling, which may narrow or close its gap. In our tests on 202 insulators with thallium, it took 0.15 eV off the gap in the median, and up to 1.0. Here k is in the reciprocal axes of the conventional cell.", "Its bands and formation energy have no values with spin–orbit coupling, since the further runs for that didn't find the crystal's gap again, even without the coupling. In r²SCAN+rVV10 their gaps are 0.31 eV with it and 0.49 eV without it, on their own k-mesh."]}, "run_times": {"relaxation_and_ground_state": ["The learned potential PET-OMat, first guess at the structure, which DFT may not use (12 atoms): 9 s on 4 vCPUs (Intel Xeon).", "r²SCAN+rVV10 single point (12 atoms, 3×3×3 k-mesh, spin-polarised): 4.1 min on 4 vCPUs (Intel Xeon).", "r²SCAN+rVV10 single point, 17 runs (spin-polarised): from 24 s (12 atoms, 45 k-points, light settings) to 26 min (24 atoms, 48 k-points) on 16 vCPUs (Intel Xeon), summing to 59 min.", "r²SCAN+rVV10 single point (24 atoms, 60 k-points, spin-polarised): 42 min on 32 vCPUs (Intel Xeon).", "r²SCAN+rVV10 relaxation, 5 runs (spin-polarised): from 4.1 min (12 atoms, 100 k-points, 2 steps) to 26 min (24 atoms, 12 k-points, 8 steps) on 16 vCPUs (Intel Xeon), summing to 61 min.", "r²SCAN+rVV10 relaxation, 7 runs (24 atoms, spin-polarised): from 17 min (24 k-points, 4 steps) to 61 min (64 k-points, 4 steps) on 32 vCPUs (Intel Xeon), summing to 3.8 h.", "r²SCAN+rVV10 relaxation, with its SCF unconverged, 3 runs (24 atoms, spin-polarised): from 6.6 min (24 k-points) to 21 min (64 k-points) on 16 vCPUs (Intel Xeon), summing to 47 min.", "r²SCAN+rVV10 single point with band energies, 3 runs (12 atoms, spin-polarised): from 75 s (30 k-points, bands at 15 k-points) to 3.8 min (100 k-points, bands at 85 k-points) on 16 vCPUs (Intel Xeon), summing to 7.2 min.", "r²SCAN+rVV10+SOC single point with band energies, 2 runs (12 atoms, 30 k-points): 6.4 min (bands at 15 k-points) and 22 min (with a search for the band edges over many further k-points) on 16 vCPUs (Intel Xeon).", "Together these used 199 vCPU-hours."]}}